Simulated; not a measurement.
{"material": "amorphous La₇₇Lu₂₃ oxide", "nominal_atomic_percent": {"La": 30.8, "Lu": 9.2, "O": 60.0}, "how_its_cells_were_made": "The learned potential PET-MAD-S 1.6 cooled 6 melts of about 100 atoms (starting temperature 4100 to 4500 K) at 89 to 98 K/ps, with its pressure corrected to DFT's, to 45% of their starting temperature, and then to 300 K in a few ps. VASP, in r²SCAN+rVV10 without spin, then relaxed each glass's atoms and volume at 0 K. Springs kept the hot anions from pairing. So fast a quench leaves more disorder than a real glass has, and the composition may really crystallise or unmix.", "cell": "Number 3 of 5. One cell's values scatter about the glass's.", "atoms_in_the_cell": {"La": 30, "Lu": 10, "O": 60}, "structure": {"method": "A learned potential's quench, last relaxed in r²SCAN+rVV10 by our DFT code.", "cubic_cell_side_angstrom": 11.832, "positions_angstrom": {"La": [[6.33, 0.71, 11.31], [0.13, 11.29, 1.67], [4.7, 6.09, 7.38], [6.92, 8.71, 0.25], [2.62, 2.13, 1.92], [3.53, 9.65, 7.08], [1.14, 7.13, 7.11], [1.77, 4.46, 9.61], [9.35, 11.46, 9.26], [10.99, 2.31, 11.36], [3.82, 0.79, 5.17], [4.94, 4.85, 11.53], [10.65, 2.05, 3.95], [10.55, 4.38, 7.28], [8.36, 7.63, 7.42], [3.78, 8.08, 10.56], [6.46, 2.09, 3.27], [6.58, 10.21, 5.07], [8.41, 4.66, 1.65], [1.89, 3.97, 5.27], [7.94, 3.33, 9.39], [10.37, 5.91, 10.58], [0.72, 1.28, 7.69], [10.62, 6.91, 4.44], [4.73, 2.16, 8.28], [6.99, 7.1, 4.12], [0.15, 9.36, 9.74], [10.24, 10.31, 5.9], [2.63, 0.15, 10.72], [4.18, 10.56, 2.17]], "Lu": [[1.44, 10.39, 4.51], [7.98, 0.99, 6.6], [7.28, 4.09, 5.9], [8.6, 11.27, 2.45], [4.48, 4.96, 3.11], [1.2, 8.19, 1.0], [3.16, 7.75, 4.0], [1.29, 5.15, 1.68], [6.2, 10.66, 8.6], [9.94, 7.89, 1.38]], "O": [[5.1, 8.79, 8.67], [10.14, 0.44, 7.19], [2.61, 2.2, 9.49], [0.34, 4.45, 11.66], [0.65, 3.39, 2.93], [3.29, 4.28, 1.26], [11.44, 11.42, 4.05], [2.39, 6.74, 0.32], [11.7, 6.85, 2.17], [7.16, 9.54, 2.62], [10.3, 1.03, 1.85], [7.09, 1.01, 8.55], [9.22, 4.01, 11.45], [0.0, 11.69, 9.67], [11.83, 2.7, 5.93], [8.54, 3.3, 3.71], [1.85, 11.28, 6.42], [2.33, 0.14, 3.19], [0.12, 5.99, 8.82], [2.89, 2.22, 6.67], [8.71, 2.95, 7.07], [2.5, 5.1, 7.27], [8.64, 6.9, 0.14], [5.73, 5.19, 4.89], [2.1, 8.72, 8.77], [3.73, 9.83, 4.66], [4.87, 9.72, 0.13], [5.67, 6.98, 11.46], [8.73, 5.82, 5.86], [6.18, 4.3, 1.86], [7.89, 10.5, 7.18], [7.44, 10.44, 10.4], [11.53, 3.08, 9.04], [0.04, 5.57, 5.74], [5.46, 11.83, 3.66], [4.12, 0.72, 0.7], [5.88, 2.92, 10.47], [5.21, 11.34, 6.71], [1.98, 9.13, 2.73], [11.28, 8.01, 11.5], [0.31, 8.67, 5.31], [1.09, 1.14, 0.41], [8.95, 5.58, 8.77], [2.47, 5.72, 3.61], [8.44, 11.83, 4.54], [6.37, 2.08, 5.63], [3.85, 5.75, 9.63], [8.96, 8.53, 5.18], [4.65, 0.06, 9.53], [10.0, 9.97, 1.49], [7.29, 0.77, 1.53], [3.24, 7.52, 6.12], [4.89, 7.18, 3.03], [6.35, 7.92, 6.19], [1.67, 9.92, 11.65], [6.11, 4.23, 7.74], [3.95, 2.89, 3.78], [8.92, 6.59, 2.84], [8.97, 1.41, 10.52], [10.32, 8.98, 8.07]]}}, "density": {"method": "The volume that VASP's r²SCAN+rVV10 gave after the learned potential's quench.", "known_error": "It was 4% from the measured density (root mean square) in 45 oxide glasses and dense films.", "g_per_cm3": 6.89}, "thermal_conductivity": {"method": "Calculated by the harmonic theory of Allen and Feldman, in r²SCAN+rVV10 without spin, by our plane-wave PAW DFT code. That relaxed the cell's atoms again at its volume, to 0.003 eV/Å, and found its force constants by perturbation theory, at 500 eV and Γ. They were interpolated to 4×4×4 wavevectors, with the long-ranged forces of the Born charges. A mode's diffusivity sums its couplings to the others by the heat flux, and we gave that sum's delta function a Gaussian's standard deviation of 0.79 meV, which is four spacings of the lower half of the modes. The modes have Bose–Einstein statistics, and the structure is frozen at every temperature. Anharmonicity, the long free paths of sound waves, any electrons' heat and a film's interfaces are left out.", "known_error": "It usually reads low, and it failed its check on films. For about 55 bulk oxide glasses at room temperature, it gave a median 0.8 of the measured value, and 0.65 to 1.1 for eight in ten. About a quarter of those were measured as diffusivities, which we multiplied by our own heat capacities. For 19 oxide and nitride films the median was 0.8 too, but that range was 0.5 to 1.6, and it predicted the changes between one laboratory's films no better than assuming none. In–Zn and In–Ga–Zn oxides read 0.45 to 0.75, and no oxide of Hf or Zr could be checked. Other temperatures are nearly unchecked, and the cold values can be much lower still, as Si₃N₄'s was at 100 K.", "at_300_k_w_per_m_k": 0.726, "along_x_y_and_z_at_300_k_w_per_m_k": [0.738, 0.746, 0.693], "by_temperature_w_per_m_k": {"100 K": 0.438, "150 K": 0.565, "200 K": 0.644, "250 K": 0.694, "300 K": 0.726, "400 K": 0.762, "500 K": 0.781, "600 K": 0.792}}, "dielectric_response": {"method": "Perturbation theory in r²SCAN+rVV10 by our DFT code, on a shifted 2×2×2 mesh, with the ions' part from the harmonic modes at Γ. One soft mode can dominate that part in a cell.", "known_error": "These weren't themselves checked against measurements. In 356 oxide cells both constants were a median 2% above those of a method in VASP, whose static constant erred by about 25% against measured oxides. That one was 1.6 to 1.8 times too high for five of nine films with much La or Zr, and only 0.4 to 0.6 of the four highest measured constants, those of Nb₂O₅, SrTa₂O₆, LaLuO₃ and a bismuth borate.", "electronic_dielectric_constant": 4.24, "static_dielectric_constant": 23.9, "mean_born_charges_e": {"La": 4.05, "Lu": 3.52, "O": -2.61}}, "notes_on_the_results": {"remarks": ["One melt gave no relaxation. The relaxation stalled."]}, "run_times": ["r²SCAN+rVV10 relaxation, perturbation theory with a field and Allen–Feldman sums in our DFT code (100 atoms): 819 s on 16 vCPUs (AMD EPYC)."]}